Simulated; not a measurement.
{"formula": "LiUBr5", "space_group": "C2/c", "property": "band gap", "method": {"name": "HSE06, without phonons or spin–orbit coupling", "program": "dft", "known_error": "We have no test on such magnets, and in our tests on four magnetic dioxides of actinides HSE06 missed the measured gap by 0.3 eV on average."}, "notes": ["The least direct gap is taken within one spin.", "Spin–orbit coupling, which is left out, splits a partly filled f shell, and may change this gap markedly.", "Coordinates of k are in the reciprocal axes of the conventional cell.", "The remaining notes are on the crystal's structure and ground state.", "The ground state's moments on uranium are the spins alone, without the orbital moments that spin–orbit coupling brings. The real moments on uranium, and their order, may be quite different, or they may vanish.", "r²SCAN+U can choose the wrong magnetic order, or give one to a crystal that really has none."], "caution": "The crystal's structure or ground state is in some doubt; see the notes after the results.", "structure": {"cell": {"a": 10.873, "b": 10.058, "c": 10.671, "beta": 117.99}, "sites": [["Li", "4e", 0, 0.1345, 0.25], ["U", "4c", 0.25, 0.25, 0], ["Br", "4e", 0, 0.6714, 0.25], ["Br", "8f", 0.1187, 0.3026, 0.1608], ["Br", "8f", 0.1687, 0.0125, 0.4713]], "relaxed_in": "r²SCAN+U (U = 1 eV on uranium)", "starting_structure": "a calculated one from the Alexandria database"}, "values": {"band_gap_eV": 3.06, "gap_type": "indirect, but nearly direct", "valence_top_at": "Γ", "conduction_bottom_at": "zone-boundary point k = (0.5, 0.5, −0.5)", "least_direct_gap_eV": 3.08, "least_direct_gap_at": "Γ", "band_gap_with_spin_orbit_eV": null, "sizes_of_the_largest_moments_within_atomic_spheres_μB": {"U": 1.94}}, "ground_state": {"method": "r²SCAN+U", "program": "dft", "energy_above_hull_meV_per_atom": 42, "band_gap_eV": 1.67, "band_gap_with_spin_orbit_eV": 1.54, "magnetic_order": "ferromagnetic", "kind_of_order_is_decided_in_this_method": false}, "notes_on_the_results": {"notes": ["Both edges belong to the majority spin.", "HSE06 with spin–orbit coupling isn't set up here for magnets. The change that the coupling makes in r²SCAN+U would leave a gap of 2.93 eV, but what it does to this partly filled shell there needn't hold in HSE06.", "The remaining notes are on the crystal's structure and ground state.", "The magnetic order is undecided, since the lowest states are too close to rank with confidence."]}, "run_times": {"this_property": ["HSE06 single point with band energies (14 atoms, 18 k-points, bands at 4 k-points, spin-polarised): 20 min on 16 vCPUs (Intel Xeon).", "HSE06 single point with band energies (14 atoms, 18 k-points, bands at 4 k-points, spin-polarised): 19 min on 32 vCPUs (Intel Xeon).", "PBEsol+U single point, 2 runs (14 atoms, 9 k-points, spin-polarised): 14 s to 1.7 min each on 4 vCPUs (Intel Xeon).", "PBEsol+U search for the lowest filling of the orbitals (14 atoms, 9 k-points, spin-polarised, light settings): 2.2 min on 4 vCPUs (Intel Xeon).", "Together these used 16 vCPU-hours."]}}